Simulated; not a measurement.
{"material": "amorphous Sc₀.₇Nb₀.₃O₁.₈ on Si", "family": "amorphous insulators on silicon, germanium and other cubic channels", "design": {"channel": "Si", "host": "Sc", "guest": "Nb", "share": 0.3, "nitrogen": 0}, "what": "one periodic stack of amorphous Sc₀.₇Nb₀.₃O₁.₈ and Si(001), with two interfaces", "formula": "Nb12Sc28O88Si88", "method": "A stack is periodic, with two abrupt interfaces on Si(001), and has no native oxide, interlayer, hydrogen or fixed charge. The insulator has just enough extra anions to take the electrons of the faces' cut bonds. The insulator was melted and quenched between the faces by the learned potential PET-MAD, with every mass set to 25 u, under restraints that keep the channel whole, its back bonds free of anions, the anions apart and the film unpolarised. Then r²SCAN relaxed it for up to about eight steps at one k-point, with the channel's inner planes held, and lined up the two sides by the potentials at their atoms. The insulator's edges are medians over 6 cells of the glass alone, which PET-MAD quenched and r²SCAN relaxed. They are from PBE0 with 1/ε∞ of exact exchange, in one snapshot of PET-MAD's zero-point and 300 K vibrations. The channel's edges are HSE06's at r²SCAN's lattice, with the valence edge raised as spin–orbit coupling raises r²SCAN's. The code is our DFT code, but for the channel's lattice and spin–orbit shift and the glass's ε∞, which are VASP's.", "check_against_measurements": {"summary": "This method failed its check, against internal photoemission from one group on 12 channels and photoemission from seven groups on silicon. Between channels, a change in the insulator's conduction edge over the channel's valence edge was 0.68 eV off (root mean square), where 0.5 was allowed and predicting no change gives 0.70. A change of insulator was 0.69 eV off for electrons, against 0.64, and 0.87 for holes, against 0.92. Without silica, both were about twice as far off as predicting no change. Against internal photoemission, the conduction edges of insulators other than silica lay 0.5 eV too low on silicon, on average, and 0.5 eV too high on germanium. Barriers for holes were 0.7 eV too high on average, and Al₂O₃'s and HfO₂'s on silicon 0.9 to 2.3 eV too high. Nine of the alloy channels weren't compared, SiGe among them. The channel's gap, which the barrier for electrons subtracts, is unchecked, as are the density, the permittivity and the bonds.", "properties": {}}, "caveats": ["The potential feels no long-range field, and it sets where the ions near the interface end up, and so the interface's dipole. Melting eight pairs again in r²SCAN moved their mean barriers by up to 0.7 eV, and the standard errors leave that out.", "A stack has a gap if r²SCAN gives it over 0.3 eV at its one k-point. The others are averaged in, and the mean is unsound if they are the majority.", "By our own rule, a cell is partly crystallised if its cations' strongest Bragg peak is over half a perfect crystal's. Glassy ones have 0.15 to 0.4 of it, and some lie between.", "The hybrid's gaps of these glasses can miss those of real films by about 2 eV either way. Silica's is 9.9 eV against a measured 8.9 (Afanas'ev and Stesmans, 2000)."], "against_photoemission": "This very pair wasn't compared. In the check's Sc₂O₃ on Si, the insulator's conduction edge over the channel's valence edge is 0.33 eV below one group's measured value, and the barrier for holes is 0.51 eV above what follows from that group's gap of the insulator. This design may miss by another amount.", "this_stack": {"electron_barrier_ev": 0.451, "hole_barrier_ev": 3.88, "r2scan_gap_at_one_k_point_ev": 0.517}, "mean_of_all_stacks": {"electron_barrier_ev": 0.519, "hole_barrier_ev": 3.813, "percent_with_a_gap": 80.0}, "partly_crystallised": false, "strongest_bragg_peak_of_the_cations": 0.16, "mean_atom_of_the_channel_faces": {"bonds_to_insulator_anions": 2.0, "bonds_to_insulator_cations": 0.0, "bonds_along_the_face": 0.0, "share_with_under_four_bonds": 0.0}, "largest_force_left_ev_angstrom": 0.709, "quench_ps": 13.8, "structure_from_learned_potential": {"lattice_angstrom": [[10.88, 0.0, 0.0], [0.0, 10.88, 0.0], [0.0, 0.0, 32.246]], "sites_fractional": [["Si", 0.9777, 0.9845, 0.42], ["Si", 0.2831, 0.2675, 0.4327], ["Si", 0.0191, 0.526, 0.4268], ["Si", 0.2386, 0.7173, 0.4226], ["Si", 0.5288, 0.0191, 0.4262], ["Si", 0.7305, 0.2275, 0.4214], ["Si", 0.4861, 0.4793, 0.4246], ["Si", 0.787, 0.7645, 0.4258], ["Si", 0.1268, 0.3683, 0.3883], ["Si", 0.3797, 0.1253, 0.3843], ["Si", 0.131, 0.8731, 0.3828], ["Si", 0.3782, 0.6165, 0.3796], ["Si", 0.624, 0.3718, 0.3794], ["Si", 0.8705, 0.1225, 0.3781], ["Si", 0.6307, 0.8695, 0.3845], ["Si", 0.8819, 0.6247, 0.3791], ["Si", 0.0023, 0.252, 0.3402], ["Si", 0.2527, 0.0018, 0.3401], ["Si", 0.0051, 0.753, 0.3376], ["Si", 0.2461, 0.4926, 0.3395], ["Si", 0.497, 0.2484, 0.3379], ["Si", 0.746, 0.9952, 0.3376], ["Si", 0.5023, 0.7499, 0.3396], ["Si", 0.7505, 0.5003, 0.3382], ["Si", 0.125, 0.125, 0.2952], ["Si", 0.375, 0.375, 0.2952], ["Si", 0.125, 0.625, 0.2952], ["Si", 0.375, 0.875, 0.2952], ["Si", 0.625, 0.125, 0.2952], ["Si", 0.875, 0.375, 0.2952], ["Si", 0.625, 0.625, 0.2952], ["Si", 0.875, 0.875, 0.2952], ["Si", 0.0, 0.0, 0.253], ["Si", 0.25, 0.25, 0.253], ["Si", 0.0, 0.5, 0.253], ["Si", 0.25, 0.75, 0.253], ["Si", 0.5, 0.0, 0.253], ["Si", 0.75, 0.25, 0.253], ["Si", 0.5, 0.5, 0.253], ["Si", 0.75, 0.75, 0.253], ["Si", 0.125, 0.375, 0.2109], ["Si", 0.375, 0.125, 0.2109], ["Si", 0.125, 0.875, 0.2109], ["Si", 0.375, 0.625, 0.2109], ["Si", 0.625, 0.375, 0.2109], ["Si", 0.875, 0.125, 0.2109], ["Si", 0.625, 0.875, 0.2109], ["Si", 0.875, 0.625, 0.2109], ["Si", 0.0, 0.25, 0.1687], ["Si", 0.25, 0.0, 0.1687], ["Si", 0.0, 0.75, 0.1687], ["Si", 0.25, 0.5, 0.1687], ["Si", 0.5, 0.25, 0.1687], ["Si", 0.75, 0.0, 0.1687], ["Si", 0.5, 0.75, 0.1687], ["Si", 0.75, 0.5, 0.1687], ["Si", 0.125, 0.125, 0.1265], ["Si", 0.375, 0.375, 0.1265], ["Si", 0.125, 0.625, 0.1265], ["Si", 0.375, 0.875, 0.1265], ["Si", 0.625, 0.125, 0.1265], ["Si", 0.875, 0.375, 0.1265], ["Si", 0.625, 0.625, 0.1265], ["Si", 0.875, 0.875, 0.1265], ["Si", 0.0038, 0.9969, 0.0811], ["Si", 0.2472, 0.2526, 0.0852], ["Si", 0.9985, 0.4986, 0.0833], ["Si", 0.2437, 0.7563, 0.083], ["Si", 0.4986, 0.002, 0.0842], ["Si", 0.7552, 0.2455, 0.0834], ["Si", 0.4968, 0.5038, 0.088], ["Si", 0.7484, 0.7491, 0.0858], ["Si", 0.1219, 0.3712, 0.0412], ["Si", 0.3744, 0.1317, 0.0432], ["Si", 0.128, 0.8734, 0.0334], ["Si", 0.373, 0.6265, 0.0467], ["Si", 0.6207, 0.3779, 0.0485], ["Si", 0.8772, 0.121, 0.0381], ["Si", 0.621, 0.8703, 0.0445], ["Si", 0.8687, 0.6237, 0.0427], ["Si", 0.0278, 0.2242, 0.996], ["Si", 0.2511, 0.0288, 0.9951], ["Si", 0.9628, 0.7612, 0.9964], ["Si", 0.2663, 0.4901, 0.0048], ["Si", 0.4762, 0.2889, 0.0058], ["Si", 0.7584, 0.9722, 0.0012], ["Si", 0.5096, 0.7291, 0.0029], ["Si", 0.7126, 0.5182, 0.0051], ["O", 0.7433, 0.4513, 0.9599], ["Sc", 0.2802, 0.1255, 0.5305], ["O", 0.574, 0.0781, 0.6933], ["O", 0.6679, 0.7238, 0.8016], ["O", 0.0381, 0.5883, 0.57], ["O", 0.5281, 0.4464, 0.8918], ["O", 0.4469, 0.7764, 0.9612], ["Nb", 0.6447, 0.3507, 0.9143], ["Sc", 0.4183, 0.5677, 0.8569], ["O", 0.1368, 0.1228, 0.9806], ["Sc", 0.1965, 0.5198, 0.6704], ["O", 0.0328, 0.3074, 0.8564], ["Sc", 0.1082, 0.8901, 0.8481], ["O", 0.8276, 0.0244, 0.7222], ["Sc", 0.0247, 0.053, 0.6055], ["O", 0.0227, 0.1867, 0.7179], ["Sc", 0.5307, 0.078, 0.9344], ["O", 0.0376, 0.5308, 0.7039], ["Sc", 0.1777, 0.1976, 0.6733], ["Nb", 0.9564, 0.533, 0.7531], ["Sc", 0.8666, 0.5504, 0.9184], ["O", 0.5068, 0.3091, 0.7379], ["O", 0.7797, 0.3059, 0.4601], ["Sc", 0.872, 0.0158, 0.8375], ["O", 0.3686, 0.2455, 0.5727], ["Sc", 0.8728, 0.3373, 0.8289], ["O", 0.2338, 0.9631, 0.5061], ["O", 0.2849, 0.5931, 0.7209], ["O", 0.8641, 0.8723, 0.9869], ["O", 0.76, 0.6569, 0.8846], ["O", 0.2335, 0.1106, 0.8071], ["O", 0.3777, 0.579, 0.7969], ["Nb", 0.5845, 0.2447, 0.6931], ["O", 0.641, 0.882, 0.6157], ["O", 0.9377, 0.8096, 0.849], ["O", 0.0005, 0.2028, 0.6414], ["Nb", 0.8859, 0.151, 0.6841], ["O", 0.7974, 0.7996, 0.7036], ["Sc", 0.6069, 0.1107, 0.8342], ["O", 0.865, 0.5304, 0.8184], ["O", 0.2598, 0.2177, 0.4788], ["O", 0.464, 0.4875, 0.5693], ["O", 0.281, 0.7736, 0.5719], ["O", 0.3909, 0.8222, 0.6466], ["O", 0.5221, 0.5739, 0.7259], ["O", 0.7042, 0.9492, 0.8438], ["O", 0.4151, 0.9828, 0.5655], ["O", 0.6734, 0.0176, 0.9635], ["Sc", 0.2087, 0.8661, 0.6705], ["Sc", 0.1533, 0.2434, 0.7597], ["Nb", 0.8156, 0.8821, 0.592], ["O", 0.8018, 0.7406, 0.5643], ["O", 0.322, 0.82, 0.7245], ["O", 0.744, 0.5238, 0.5262], ["Sc", 0.075, 0.1964, 0.9029], ["O", 0.5586, 0.5233, 0.4674], ["Nb", 0.3109, 0.2291, 0.8389], ["O", 0.7701, 0.6899, 0.4691], ["O", 0.5703, 0.7868, 0.7014], ["O", 0.1617, 0.6987, 0.6427], ["O", 0.0701, 0.8606, 0.7132], ["O", 0.0222, 0.0404, 0.8749], ["O", 0.5473, 0.2568, 0.9621], ["O", 0.235, 0.8578, 0.8037], ["O", 0.2496, 0.5432, 0.8745], ["Sc", 0.5509, 0.8538, 0.8331], ["O", 0.8368, 0.022, 0.643], ["O", 0.9907, 0.8537, 0.6115], ["Sc", 0.1153, 0.4772, 0.8374], ["O", 0.7834, 0.1778, 0.8227], ["O", 0.8786, 0.9981, 0.5574], ["O", 0.9787, 0.6791, 0.9541], ["O", 0.1012, 0.6004, 0.7903], ["Nb", 0.4256, 0.684, 0.6914], ["O", 0.3822, 0.3808, 0.4394], ["Sc", 0.688, 0.6736, 0.7371], ["O", 0.0207, 0.0541, 0.4611], ["Sc", 0.6788, 0.9239, 0.6785], ["O", 0.1128, 0.1006, 0.5561], ["O", 0.6309, 0.19, 0.8934], ["O", 0.7883, 0.3905, 0.8851], ["Sc", 0.3801, 0.4501, 0.7496], ["O", 0.4892, 0.9889, 0.7962], ["O", 0.3704, 0.3867, 0.992], ["Nb", 0.3948, 0.3746, 0.6057], ["O", 0.24, 0.3633, 0.6358], ["O", 0.9845, 0.2739, 0.9512], ["O", 0.0327, 0.7927, 0.5311], ["O", 0.9962, 0.3743, 0.7778], ["O", 0.6161, 0.6262, 0.9921], ["O", 0.2531, 0.1078, 0.7251], ["Sc", 0.9037, 0.6405, 0.5214], ["O", 0.8975, 0.72, 0.7691], ["Sc", 0.3253, 0.9816, 0.765], ["Sc", 0.7554, 0.4824, 0.4669], ["O", 0.7598, 0.2692, 0.6921], ["O", 0.9693, 0.9626, 0.7889], ["O", 0.2338, 0.3532, 0.7187], ["O", 0.2588, 0.2171, 0.8932], ["O", 0.5124, 0.7502, 0.5447], ["O", 0.513, 0.3105, 0.645], ["O", 0.1955, 0.8139, 0.8973], ["O", 0.3464, 0.0077, 0.9562], ["Sc", 0.3768, 0.8579, 0.5022], ["O", 0.316, 0.739, 0.4643], ["O", 0.1727, 0.0287, 0.6447], ["O", 0.0154, 0.549, 0.8858], ["O", 0.9465, 0.5147, 0.4716], ["O", 0.4753, 0.2425, 0.8316], ["O", 0.3886, 0.5638, 0.6511], ["Sc", 0.1437, 0.6412, 0.9173], ["O", 0.884, 0.8751, 0.4372], ["O", 0.4848, 0.9815, 0.8836], ["O", 0.2523, 0.3601, 0.8055], ["O", 0.7934, 0.5236, 0.7359], ["O", 0.1265, 0.6258, 0.437], ["O", 0.6311, 0.1252, 0.4378], ["Nb", 0.4502, 0.8413, 0.5904], ["Sc", 0.0516, 0.9743, 0.513], ["Sc", 0.5703, 0.5771, 0.5285], ["O", 0.453, 0.7381, 0.8693], ["Nb", 0.1094, 0.7325, 0.5831], ["O", 0.4801, 0.9656, 0.4695], ["Sc", 0.3739, 0.8536, 0.9122], ["Nb", 0.8195, 0.6918, 0.8321], ["O", 0.2145, 0.5635, 0.9659], ["Sc", 0.2489, 0.6976, 0.7732], ["Nb", 0.9254, 0.8754, 0.7396]]}, "structure_after_r2scan": {"lattice_angstrom": [[10.88, 0.0, 0.0], [0.0, 10.88, 0.0], [0.0, 0.0, 32.246]], "sites_fractional": [["Si", 0.9779, 0.983, 0.4167], ["Si", 0.279, 0.2715, 0.4288], ["Si", 0.014, 0.5332, 0.4239], ["Si", 0.2373, 0.7206, 0.421], ["Si", 0.5236, 0.0233, 0.4237], ["Si", 0.7291, 0.2282, 0.4195], ["Si", 0.4838, 0.4811, 0.4216], ["Si", 0.78, 0.7705, 0.4201], ["Si", 0.1223, 0.3719, 0.3877], ["Si", 0.3762, 0.1283, 0.3829], ["Si", 0.1323, 0.8746, 0.3814], ["Si", 0.3766, 0.6196, 0.3785], ["Si", 0.6243, 0.3737, 0.3784], ["Si", 0.8701, 0.1238, 0.3771], ["Si", 0.6248, 0.8746, 0.3825], ["Si", 0.8782, 0.6277, 0.3767], ["Si", 0.0021, 0.2527, 0.3393], ["Si", 0.2532, 0.0026, 0.3388], ["Si", 0.0062, 0.7544, 0.3366], ["Si", 0.2451, 0.4934, 0.339], ["Si", 0.4969, 0.2485, 0.3372], ["Si", 0.746, 0.9964, 0.3367], ["Si", 0.5013, 0.7502, 0.3384], ["Si", 0.7499, 0.5001, 0.337], ["Si", 0.125, 0.125, 0.2952], ["Si", 0.375, 0.375, 0.2952], ["Si", 0.125, 0.625, 0.2952], ["Si", 0.375, 0.875, 0.2952], ["Si", 0.625, 0.125, 0.2952], ["Si", 0.875, 0.375, 0.2952], ["Si", 0.625, 0.625, 0.2952], ["Si", 0.875, 0.875, 0.2952], ["Si", 0.0, 0.0, 0.253], ["Si", 0.25, 0.25, 0.253], ["Si", 0.0, 0.5, 0.253], ["Si", 0.25, 0.75, 0.253], ["Si", 0.5, 0.0, 0.253], ["Si", 0.75, 0.25, 0.253], ["Si", 0.5, 0.5, 0.253], ["Si", 0.75, 0.75, 0.253], ["Si", 0.125, 0.375, 0.2109], ["Si", 0.375, 0.125, 0.2109], ["Si", 0.125, 0.875, 0.2109], ["Si", 0.375, 0.625, 0.2109], ["Si", 0.625, 0.375, 0.2109], ["Si", 0.875, 0.125, 0.2109], ["Si", 0.625, 0.875, 0.2109], ["Si", 0.875, 0.625, 0.2109], ["Si", 0.0, 0.25, 0.1687], ["Si", 0.25, 0.0, 0.1687], ["Si", 0.0, 0.75, 0.1687], ["Si", 0.25, 0.5, 0.1687], ["Si", 0.5, 0.25, 0.1687], ["Si", 0.75, 0.0, 0.1687], ["Si", 0.5, 0.75, 0.1687], ["Si", 0.75, 0.5, 0.1687], ["Si", 0.125, 0.125, 0.1265], ["Si", 0.375, 0.375, 0.1265], ["Si", 0.125, 0.625, 0.1265], ["Si", 0.375, 0.875, 0.1265], ["Si", 0.625, 0.125, 0.1265], ["Si", 0.875, 0.375, 0.1265], ["Si", 0.625, 0.625, 0.1265], ["Si", 0.875, 0.875, 0.1265], ["Si", 0.0026, 0.9985, 0.0804], ["Si", 0.2469, 0.2532, 0.0843], ["Si", 0.9978, 0.499, 0.0826], ["Si", 0.2436, 0.7565, 0.0823], ["Si", 0.4983, 0.0025, 0.0837], ["Si", 0.7547, 0.2466, 0.0829], ["Si", 0.4958, 0.5051, 0.0873], ["Si", 0.7469, 0.7497, 0.085], ["Si", 0.121, 0.3719, 0.0396], ["Si", 0.3753, 0.1326, 0.0415], ["Si", 0.1269, 0.8754, 0.0319], ["Si", 0.372, 0.6272, 0.045], ["Si", 0.6208, 0.3796, 0.0472], ["Si", 0.8759, 0.1226, 0.0365], ["Si", 0.6196, 0.8719, 0.043], ["Si", 0.868, 0.6246, 0.0411], ["Si", 0.027, 0.2248, 0.994], ["Si", 0.25, 0.0321, 0.9931], ["Si", 0.9587, 0.7667, 0.9953], ["Si", 0.2653, 0.4904, 0.0032], ["Si", 0.4744, 0.2934, 0.0044], ["Si", 0.756, 0.975, 0.9996], ["Si", 0.5088, 0.7305, 0.0015], ["Si", 0.7097, 0.5218, 0.0035], ["O", 0.738, 0.4579, 0.9568], ["Sc", 0.2687, 0.1387, 0.5281], ["O", 0.5706, 0.0977, 0.686], ["O", 0.6681, 0.734, 0.7955], ["O", 0.0944, 0.5955, 0.5889], ["O", 0.5188, 0.4505, 0.8877], ["O", 0.4464, 0.777, 0.9591], ["Nb", 0.6358, 0.3593, 0.9125], ["Sc", 0.4082, 0.5718, 0.8527], ["O", 0.1374, 0.126, 0.9767], ["Sc", 0.1717, 0.5685, 0.6547], ["O", 0.023, 0.3125, 0.8518], ["Sc", 0.1101, 0.8927, 0.8483], ["O", 0.8171, 0.0364, 0.716], ["Sc", 0.0213, 0.0817, 0.602], ["O", 0.0262, 0.1793, 0.7159], ["Sc", 0.5284, 0.0843, 0.934], ["O", 0.0312, 0.5471, 0.6981], ["Sc", 0.1792, 0.2118, 0.6739], ["Nb", 0.9503, 0.5456, 0.7476], ["Sc", 0.8563, 0.5655, 0.9172], ["O", 0.5041, 0.3253, 0.7315], ["O", 0.7792, 0.3057, 0.4587], ["Sc", 0.8709, 0.024, 0.835], ["O", 0.3456, 0.2686, 0.5711], ["Sc", 0.8604, 0.3472, 0.8271], ["O", 0.2257, 0.971, 0.507], ["O", 0.2747, 0.5953, 0.7124], ["O", 0.8599, 0.8754, 0.983], ["O", 0.757, 0.6709, 0.8789], ["O", 0.2269, 0.1226, 0.7977], ["O", 0.3728, 0.5814, 0.791], ["Nb", 0.5832, 0.2633, 0.687], ["O", 0.641, 0.9016, 0.6122], ["O", 0.9394, 0.8196, 0.8438], ["O", 1.0, 0.2278, 0.641], ["Nb", 0.8838, 0.1657, 0.6807], ["O", 0.7901, 0.8122, 0.7001], ["Sc", 0.6031, 0.1134, 0.834], ["O", 0.8655, 0.5424, 0.814], ["O", 0.2533, 0.2211, 0.4749], ["O", 0.4582, 0.5005, 0.5641], ["O", 0.2866, 0.7966, 0.5692], ["O", 0.3949, 0.8561, 0.6438], ["O", 0.5131, 0.5854, 0.7171], ["O", 0.7052, 0.9524, 0.8398], ["O", 0.4189, 0.0044, 0.5619], ["O", 0.6726, 0.0222, 0.961], ["Sc", 0.2248, 0.9233, 0.6728], ["Sc", 0.1204, 0.259, 0.7629], ["Nb", 0.8163, 0.9001, 0.5872], ["O", 0.7954, 0.7561, 0.5608], ["O", 0.3211, 0.8217, 0.7235], ["O", 0.7374, 0.5381, 0.5228], ["Sc", 0.0721, 0.203, 0.9003], ["O", 0.5548, 0.5276, 0.4646], ["Nb", 0.3069, 0.2333, 0.8334], ["O", 0.7548, 0.7015, 0.4648], ["O", 0.563, 0.8011, 0.6964], ["O", 0.1685, 0.754, 0.6438], ["O", 0.0617, 0.8906, 0.7066], ["O", 0.0258, 0.0481, 0.8705], ["O", 0.5451, 0.2628, 0.9598], ["O", 0.2259, 0.8594, 0.8004], ["O", 0.2391, 0.5576, 0.8705], ["Sc", 0.5495, 0.8571, 0.8318], ["O", 0.8391, 0.0465, 0.6372], ["O", 0.9892, 0.8809, 0.605], ["Sc", 0.1031, 0.4884, 0.8364], ["O", 0.7777, 0.1843, 0.8213], ["O", 0.8648, 0.009, 0.5488], ["O", 0.9737, 0.6871, 0.9516], ["O", 0.0984, 0.5984, 0.7852], ["Nb", 0.4143, 0.6996, 0.6858], ["O", 0.3808, 0.3819, 0.436], ["Sc", 0.675, 0.6863, 0.7315], ["O", 0.0206, 0.0513, 0.4584], ["Sc", 0.6725, 0.9387, 0.6756], ["O", 0.096, 0.1187, 0.5495], ["O", 0.6236, 0.1984, 0.8909], ["O", 0.7763, 0.4028, 0.8814], ["Sc", 0.3685, 0.4569, 0.7425], ["O", 0.4846, 0.9884, 0.7945], ["O", 0.3693, 0.389, 0.9883], ["Nb", 0.3852, 0.3966, 0.6029], ["O", 0.2398, 0.3931, 0.6376], ["O", 0.982, 0.2741, 0.9487], ["O", 0.0307, 0.7833, 0.5297], ["O", 0.9764, 0.3805, 0.7716], ["O", 0.6149, 0.6293, 0.9884], ["O", 0.2658, 0.0715, 0.7108], ["Sc", 0.8776, 0.668, 0.5111], ["O", 0.9069, 0.7314, 0.7642], ["Sc", 0.3229, 0.9824, 0.763], ["Sc", 0.7486, 0.4794, 0.4644], ["O", 0.7585, 0.2857, 0.6872], ["O", 0.955, 0.9819, 0.783], ["O", 0.2324, 0.3306, 0.7234], ["O", 0.2556, 0.2168, 0.8874], ["O", 0.5118, 0.7678, 0.5429], ["O", 0.5107, 0.3309, 0.6393], ["O", 0.1952, 0.8167, 0.8964], ["O", 0.3436, 0.0107, 0.953], ["Sc", 0.3695, 0.8659, 0.5016], ["O", 0.3119, 0.7451, 0.4633], ["O", 0.1739, 0.0603, 0.6352], ["O", 0.0055, 0.5558, 0.8849], ["O", 0.936, 0.5277, 0.4682], ["O", 0.4709, 0.2441, 0.8244], ["O", 0.3794, 0.5996, 0.6404], ["Sc", 0.1377, 0.6459, 0.9176], ["O", 0.8846, 0.8724, 0.4337], ["O", 0.4889, 0.9847, 0.8816], ["O", 0.2384, 0.3698, 0.8069], ["O", 0.7878, 0.541, 0.7306], ["O", 0.1232, 0.6305, 0.4344], ["O", 0.6286, 0.1266, 0.4353], ["Nb", 0.459, 0.8676, 0.5887], ["Sc", 0.0433, 0.9767, 0.5112], ["Sc", 0.5637, 0.5933, 0.5247], ["O", 0.446, 0.7414, 0.865], ["Nb", 0.1221, 0.7568, 0.5833], ["O", 0.4711, 0.9699, 0.4666], ["Sc", 0.3746, 0.8568, 0.9113], ["Nb", 0.8186, 0.7038, 0.827], ["O", 0.2126, 0.5611, 0.9633], ["Sc", 0.2431, 0.6992, 0.7684], ["Nb", 0.9214, 0.8895, 0.7349]]}, "definitions": "The barrier for holes is the channel's valence edge less the insulator's, and that for electrons is the insulator's conduction edge less the channel's. By our own rule, the glass's valence edge passes over one filled level for every 20 anions, which in oxides usually puts it 0.2 to 0.7 eV under the highest, and with nitrogen can put it further. Its conduction edge passes over up to as many empty levels that are spread over fewer than ten atoms.", "run_times": ["r²SCAN and HSE06 on the channel's crystal in our DFT code (8 atoms): 26 s on 16 vCPUs (Intel Xeon).", "melt, quench and vibrations of the glass with PET-MAD, 6 runs (101 atoms): 1,791 to 2,035 s each on 4 vCPUs (AMD EPYC).", "r²SCAN relaxation of the glass in our DFT code, 6 runs (101 atoms): 154 to 974 s each on 16 vCPUs (AMD EPYC, Intel Xeon).", "levels of the glass in our DFT code, once with HSE06 and twice with dielectric-dependent PBE0, 6 runs (101 atoms): 238 to 1,320 s each on 16 vCPUs (AMD EPYC, Intel Xeon).", "melt and quench of the insulator on the channel with PET-MAD, 10 runs (216 atoms): 394 to 1,164 s each on 16 vCPUs (AMD EPYC, Intel Xeon).", "r²SCAN relaxation of the stack in our DFT code, 10 runs (216 atoms): 135 to 239 s each on 16 vCPUs (AMD EPYC, Intel Xeon)."]}